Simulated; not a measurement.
{"formula": "CaAg2S2", "space_group": "P-3m1", "property": "effective masses", "method": {"name": "r²SCAN without spin–orbit coupling or phonons, as the bare bands' conductivity masses, averaged over each edge's carriers at 300 K", "program": "The DFT code and BoltzTraP2 26.3.1", "known_error": "In our tests against HSE06 with spin–orbit coupling, r²SCAN's mean masses were 8% off for the electrons of 12 semiconductors and 13% off for the holes of nine, which were mostly too light."}, "notes": ["A carrier's mass is the harmonic mean over directions.", "The distance to the next band is the least at one k-point, among the states within 0.1 eV of the edge.", "Coordinates of k are in the reciprocal axes of the conventional cell.", "The remaining notes are on the crystal's structure and ground state.", "r²SCAN puts Cu's and Ag's filled d levels too high, so such a compound's gap is typically 0.6 to 1.1 eV too narrow, and can close."], "structure": {"cell": {"a": 4.175, "c": 6.862}, "sites": [["Ag", "2d", "1/3", "2/3", 0.3811], ["Ca", "1a", 0, 0, 0], ["S", "2d", "1/3", "2/3", 0.7755]], "relaxed_in": "r²SCAN", "starting_structure": "a calculated one, made by putting other elements into a structure from the Materials Project or the Crystallography Open Database and relaxing it with the learned potential PET-OMat"}, "values": {"electron_mass_mₑ": 0.22, "electron_masses_by_direction_mₑ": {"in the ab plane": 0.24, "along c": 0.19}, "electron_density_of_states_mass_mₑ": 0.21, "effective_density_of_conduction_states_at_300_K_per_cm3": 2.5e+18, "conduction_bottom_at": "Γ", "distance_to_the_next_conduction_band_eV": 2.19, "hole_mass_mₑ": 0.98, "hole_masses_by_direction_mₑ": {"in the ab plane": 1.2, "along c": 0.68}, "hole_density_of_states_mass_mₑ": 3.6, "effective_density_of_valence_states_at_300_K_per_cm3": 1.7e+20, "valence_top_at": "near k = (0.08, 0.07, 0)", "distance_to_the_next_valence_band_eV": 0.0}, "ground_state": {"method": "r²SCAN", "program": "dft", "energy_above_hull_meV_per_atom": 21, "magnetic_order": "none"}, "notes_on_the_results": {"notes": ["The valence band comes within 0.02 eV of its top at Γ too."]}, "run_times": {"this_property": ["r²SCAN single point with band energies, 7 runs (5 atoms, 144 k-points): from 6 s (bands at 252 k-points) to 11 s (bands at 320 k-points) on 4 vCPUs (AMD EPYC), summing to 59 s.", "BoltzTraP2, band interpolation and Boltzmann transport (5 atoms, 4 bands, 506 irreducible k-points): 47 s on 4 vCPUs (AMD EPYC).", "Together these used 7.1 vCPU-minutes."]}}